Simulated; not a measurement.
{"formula": "ScPd3Au3", "space_group": "R-3", "property": "plasma frequency and Fermi velocity", "method": {"name": "r²SCAN", "program": "The DFT code and BoltzTraP2 26.3.1", "known_error": "In our tests on 28 metals, its plasma frequencies missed the measured ones by 13% in the median and were mostly too high, most of all in the magnets Fe and FeSn, at 1.7 and 2.6 times the measured."}, "notes": ["BoltzTraP2 interpolated the bands from 3658 irreducible k-points. The sums over the Fermi surface are at 300 K, without spin–orbit coupling. The plasma frequency is Drude's, unscreened. All electrons are taken to have one mean free path λ, which isn't calculated. Correlations that make electrons heavier are left out."], "values": {"plasma_frequency_eV": 3.7, "rms_fermi_velocity_1e5_m_per_s": 4.37, "resistivity_times_mean_free_path_1e-16_ohm_m2": 16.7, "lowest_plasma_frequency_eV": 3.68, "highest_plasma_frequency_eV": 3.7, "resistivity_times_mean_free_path_along_best_axis_1e-16_ohm_m2": 16.7, "resistivity_times_mean_free_path_along_worst_axis_1e-16_ohm_m2": 16.7}, "structure": {"cell": {"a": 7.544, "c": 14.144}, "sites": [["Sc", "6c", 0, 0, 0.237], ["Pd", "18f", 0.0466, 0.2391, 0.9182], ["Au", "18f", 0.0433, 0.2416, 0.4165]], "relaxed_in": "r²SCAN", "starting_structure": "a calculated one from the Alexandria database"}, "ground_state": {"method": "r²SCAN", "program": "dft", "energy_above_hull_meV_per_atom": 60, "magnetic_order": "none"}, "notes_on_the_results": {"notes": ["The plasma frequency is 3.70 eV in the ab plane and 3.68 along c, with a root mean square of 3.70. On their own k-mesh, these sums have 0.45 states per eV and atom at the Fermi level."]}, "run_times": {"this_property": ["r²SCAN single point with band energies, 14 runs (14 atoms, 6×6×6 k-mesh): from 17 s (bands at 70 k-points) to 65 s (bands at 671 k-points) on 16 vCPUs (Intel Xeon), summing to 10 min.", "BoltzTraP2, band interpolation and Boltzmann transport, 4 runs (14 atoms, 7 bands): from 2 s (70 irreducible k-points) to 10 s (1,342 irreducible k-points) on 4 vCPUs, summing to 22 s.", "BoltzTraP2, band interpolation and Boltzmann transport (14 atoms, 7 bands, 3,658 irreducible k-points): 37 s on 32 vCPUs (Intel Xeon).", "Together these used 3.1 vCPU-hours."]}}